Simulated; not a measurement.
{"formula": "Zr2Ga3", "space_group": "Fdd2", "property": "dilute substitutional solute", "of": {"solute": "Ta"}, "method": {"name": "r²SCAN supercell, relaxed in a fixed cell and corrected for its strain", "program": "dft", "known_error": "In pure non-magnetic metals, plain r²SCAN missed 22 measured heats of solution by 0.13 eV on average and up to 0.5, 32 changes of volume by 0.6 Å³ and up to 3.8, with transition metals' the worst, and 18 bindings with a vacancy by 0.07 eV and up to 0.2, and all three heats at saturation were 0.3 to 0.7 eV too high; no compound was checked."}, "notes": ["One atom of Ta took the place of one of Zr or Ga in a supercell of 60 atoms that repeats every 9.5 Å, and the atoms were relaxed in the fixed cell. Each of three unlike sites was calculated.", "An element's sites are numbered in the order in which the structure lists them."], "structure": {"cell": {"a": 9.459, "b": 13.804, "c": 5.497}, "sites": [["Zr", "16b", 0.0714, 0.198, 0], ["Ga", "8a", 0, 0, 0.1412], ["Ga", "16b", 0.0703, 0.1169, 0.5093]], "relaxed_in": "r²SCAN", "starting_structure": "a calculated one from the Materials Project"}, "values": {"replaces": "Zr", "heat_of_solution_from_its_element_eV": 0.08, "chemical_potential_of_the_replaced_atom_for_that_heat_from_its_element_eV": -1.01, "heat_of_solution_at_saturation_eV": 0.38, "change_of_volume_Å3_per_solute_atom": -6.6}, "ground_state": {"method": "r²SCAN", "program": "dft", "energy_above_hull_meV_per_atom": 0, "magnetic_order": "none"}, "notes_on_the_results": {"notes": ["Its heat of solution on Zr is 0.08 eV, counted from bcc Ta (space group Im-3m). That is for the growth of the host that favours the solute most, with a chemical potential, counted from the element at 0 K, of −1.01 eV for Zr, in equilibrium with solid Zr₃Ga₅ from the Materials Project. The heat would be 0.86 eV on Ga1 and 1.67 eV on Ga2, in the growth that favours each. So those differences needn't be site preferences. The Ta prefers the site of Zr to that of Ga1 by 0.84 eV where the host is grown poorest in Zr, and the site of Zr to that of Ga1 by 0.68 eV where it is poorest in Ga. At saturation the heat on Zr is 0.38 eV, with chemical potentials, counted from the elements at 0 K, of −0.30 eV for Ta and −1.01 eV for Zr, in equilibrium with solid Zr₃Ga₅ from the Materials Project and solid Zr₂Ta₃Ga₄ (structure by analogy). That heat depends on how stable solid Zr₂Ta₃Ga₄ really is, for which only a predicted structure was used. The higher the heat at saturation, the less dissolves.", "With the Ta on Zr, relaxing moves the nearest atoms: 9 Ga by 0.04 Å inwards on average; 2 Zr by 0.03 Å inwards. The Ta ends 0.06 Å off the site, and as nearest neighbours has 9 Ga at 2.77 to 3.16 Å and 3 Zr at 3.32 to 3.35 Å. By the cell's stress and the host's bulk modulus, each atom of Ta would shrink the crystal by 6.6 Å³, or 37% of a mean atom's volume. The Ta has next to no moment.", "On Ga1 the Ta would change the volume by +6.7 Å³, and has 4 Ga at 2.61 Å and 6 Zr at 2.94 to 3.11 Å. On Ga2 it would change the volume by +5.8 Å³, and has 5 Ga at 2.68 to 3.04 Å and 6 Zr at 2.78 to 3.09 Å.", "No site between the atoms was calculated. Each cell was relaxed again after the Ta had been pushed 0.3 Å off its place, so that no symmetry could hold it. That gained no more than 0.02 eV. A lower form may still have been missed. Zero-point motion and the entropy of vibrations are left out."]}, "run_times": {"this_property": ["Choice of a supercell: 3 s on 16 vCPUs (AMD EPYC).", "r²SCAN single point, 9 runs: from 13 s (10 atoms, 864 k-points) to 5.4 min (60 atoms, 144 k-points) on 16 vCPUs, summing to 20 min.", "r²SCAN relaxation in a fixed cell, 9 runs (60 atoms, 3×3×3 k-mesh): from 78 s (4 steps) to 2.3 min (6 steps) on 16 vCPUs, summing to 15 min.", "Together these used 9.5 vCPU-hours.", "Its runs, timed or not, include those on the perfect crystal, but not any shared ones behind its elements' energies and its competing phases."]}}